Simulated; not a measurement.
{"formula": "K5U2O4F9", "space_group": "C2/c", "property": "elastic stiffness", "method": {"name": "r²SCAN, from the stresses under strains of about 1% with the atoms relaxed, at 0 K", "program": "dft", "known_error": "In our tests of r²SCAN on semiconductors and insulators without moments, the bulk modulus was typically 6% from the measured one (167 crystals), and the shear modulus 4%, mostly too high (57)."}, "notes": ["The constants are the independent ones, in Voigt's notation, with x along a and y in the plane of a and b.", "The first three moduli are a polycrystal's, as Hill's means of Reuss's and Voigt's bounds, and they give the sound speeds and the Debye temperature. The hydrostatic bulk modulus is a single crystal's, in the limit of zero pressure. The minimum conductivity is Cahill's estimate of what vibrations alone would carry in the same solid fully disordered, at high temperature, and isn't the crystal's.", "An elastically stable crystal can still have unstable vibrations.", "The values leave out spin–orbit coupling.", "The remaining notes are on the crystal's structure and ground state.", "Where empty 5f levels set the gap, that in r²SCAN can be far narrower than a hybrid functional's, and we haven't tested it against measurement.", "With spin–orbit coupling a gap in r²SCAN is usually too narrow, so it needn't be nearer the real one than the gap without."], "caution": "The crystal's structure or ground state is in some doubt; see the notes after the results.", "values": {"bulk_modulus_GPa": 36.7, "shear_modulus_GPa": 16.1, "young_modulus_GPa": 42.2, "poisson_ratio": 0.31, "elastically_stable": true, "elastic_constants_GPa": {"C11": 59.7, "C12": 27.4, "C13": 27.0, "C22": 48.3, "C23": 27.1, "C33": 62.3, "C44": 17.9, "C55": 17.3, "C66": 17.1, "C15": 4.6, "C25": 1.0, "C35": -1.1, "C46": 1.0}, "density_g_per_cm3": 4.43, "hydrostatic_bulk_modulus_GPa": 36.4, "bulk_modulus_bounds_GPa": [36.4, 37.0], "shear_modulus_bounds_GPa": [15.8, 16.4], "universal_anisotropy_index": 0.19, "bulk_over_shear_modulus": 2.28, "young_moduli_along_x_y_z_GPa": [40.1, 31.4, 43.6], "linear_compressibilities_along_x_y_z_per_TPa": [8.11, 12.1, 7.23], "longitudinal_sound_speed_km_per_s": 3.62, "transverse_sound_speed_km_per_s": 1.91, "mean_sound_speed_km_per_s": 2.13, "debye_temperature_K": 247, "minimum_lattice_thermal_conductivity_W_per_m_K": 0.63}, "measured": ["Measured on K5(UO2)2F9 (phase not stated): density 4.379 g/cm³ (293 K, triclinic)."], "structure": {"cell": {"a": 19.697, "b": 6.09, "c": 11.56, "beta": 101.57}, "sites": [["K", "4c", 0.25, 0.25, 0], ["K", "8f", 0.0223, 0.2459, 0.9173], ["K", "8f", 0.1809, 0.2566, 0.633], ["U", "8f", 0.1126, 0.2405, 0.284], ["O", "8f", 0.0801, 0.4964, 0.7216], ["O", "8f", 0.1437, 0.0231, 0.8476], ["F", "4e", 0, 0.0825, 0.25], ["F", "8f", 0.0659, 0.3272, 0.4404], ["F", "8f", 0.089, 0.0667, 0.1087], ["F", "8f", 0.198, 0.3904, 0.4195], ["F", "8f", 0.2043, 0.2949, 0.1971]], "relaxed_in": "r²SCAN", "starting_structure": "a calculated one from the Materials Project"}, "ground_state": {"method": "r²SCAN", "program": "dft", "energy_above_hull_meV_per_atom": 0, "magnetic_order": "none"}, "notes_on_the_results": {"notes": ["The remaining notes are on the crystal's structure and ground state.", "Learned potentials relaxed some other structures of this formula and put them higher, and DFT didn't calculate them, so one may still be lower.", "The ground state's band edges weren't searched for again with spin–orbit coupling, so its gap with that may be too wide."]}, "run_times": {"this_property": ["r²SCAN relaxation in a fixed cell for the elastic constants, 9 runs (40 atoms, 36 k-points): from 17 s (4 steps) to 1.8 min (6 steps) on 16 vCPUs, summing to 8.0 min."]}}